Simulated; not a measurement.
{"formula": "NiPt6Si2", "space_group": "C2/m", "property": "plasma frequency and Fermi velocity", "method": {"name": "r²SCAN", "program": "The DFT code and BoltzTraP2 26.3.1", "known_error": "In our tests on 28 metals, its plasma frequencies missed the measured ones by 13% in the median and were mostly too high, most of all in the magnets Fe and FeSn, at 1.7 and 2.6 times the measured."}, "notes": ["BoltzTraP2 interpolated the bands from 3345 irreducible k-points. The sums over the Fermi surface are at 300 K, without spin–orbit coupling. The plasma frequency is Drude's, unscreened. All electrons are taken to have one mean free path λ, which isn't calculated. Correlations that make electrons heavier are left out."], "structure": {"cell": {"a": 11.124, "b": 3.752, "c": 7.957, "beta": 129.52}, "sites": [["Ni", "2a", 0, 0, 0], ["Pt", "4i", 0.001, 0, 0.3286], ["Pt", "4i", 0.2995, 0, 0.3556], ["Pt", "4i", 0.3344, 0, 0.9883], ["Si", "4i", 0.3815, 0, 0.7259]], "relaxed_in": "r²SCAN", "starting_structure": "a calculated one from the Alexandria database"}, "values": {"plasma_frequency_eV": 4.63, "rms_fermi_velocity_1e5_m_per_s": 5.06, "resistivity_times_mean_free_path_1e-16_ohm_m2": 12.7, "lowest_plasma_frequency_eV": 4.17, "highest_plasma_frequency_eV": 4.98, "resistivity_times_mean_free_path_along_best_axis_1e-16_ohm_m2": 10.9, "resistivity_times_mean_free_path_along_worst_axis_1e-16_ohm_m2": 15.4}, "ground_state": {"method": "r²SCAN", "program": "dft", "energy_above_hull_meV_per_atom": 95, "magnetic_order": "none"}, "notes_on_the_results": {"notes": ["The plasma frequency is 4.98 eV along b, 4.70 at 14° from the normal to the ab plane and 4.17 at 14° from a, with a root mean square of 4.63. On their own k-mesh, these sums have 0.46 states per eV and atom at the Fermi level.", "The resistivity times λ is 10.9 × 10⁻¹⁶ Ω m² along b, 12.5 at 12° from the normal to the ab plane and 15.4 at 12° from a, with a harmonic mean of 12.7."]}, "run_times": {"this_property": ["r²SCAN single point with band energies, 9 runs (9 atoms, 375 k-points): from 8 s (bands at 457 k-points) to 29 s (bands at 1,115 k-points) on 16 vCPUs (AMD EPYC), summing to 2.5 min.", "BoltzTraP2, band interpolation and Boltzmann transport, 3 runs (9 atoms, 5 bands): from 7 s (164 irreducible k-points) to 10 s (1,139 irreducible k-points) on 4 vCPUs (AMD EPYC), summing to 26 s.", "BoltzTraP2, band interpolation and Boltzmann transport (9 atoms, 5 bands, 3,345 irreducible k-points): 25 s on 32 vCPUs (AMD EPYC).", "Together these used 54 vCPU-minutes."]}}